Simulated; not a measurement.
{"formula": "RbScSiSe4", "space_group": "P2_1/m", "property": "refractive index and optical absorption", "method": {"name": "r²SCAN+rVV10 by independent particles, moved to HSE06's gap, without excitons, local fields, phonons or spin–orbit coupling", "program": "dft", "known_error": "In our tests on 54 crystals with direct gaps over 1.2 eV, it missed the refractive index measured below the gap by 3% on average, while Abbe numbers were about a quarter too high, and absorption near the edge was often only half the measured."}, "notes": ["The onsets share the error of HSE06's gap. In our tests on 150 semiconductors to which it gave 1 to 4 eV, HSE06 missed the measured gap by 0.3 eV on average, and was up to about 1 eV too narrow in ionic ones.", "Coordinates of k are in the reciprocal axes of the conventional cell.", "The remaining notes are on the crystal's structure and ground state.", "The gap in r²SCAN+rVV10 is typically 20 to 30% too narrow, by our tests."], "values": {"refractive_index_at_long_wavelengths": 2.38, "electronic_permittivity": 5.67, "refractive_index_at_589_nm": 2.56, "refractive_index_at_589_nm_by_polarisation": {"at 29° from c": 2.44, "along b": 2.57, "at 10° from a": 2.65}, "birefringence_at_long_wavelengths": 0.151, "birefringence_at_589_nm": 0.212, "abbe_number": null, "onset_of_direct_absorption_at_1_per_μm_eV": 2.62, "onset_above_band_gap_eV": 0.3, "onset_of_direct_absorption_at_10_per_μm_eV": 3.4, "direct_absorption_at_589_nm_per_μm": 0, "efficiency_of_an_ideal_solar_cell_0.5_μm_thick_by_direct_absorption_percent": 9.6}, "structure": {"cell": {"a": 6.389, "b": 6.889, "c": 9.141, "beta": 109.14}, "sites": [["Rb", "2e", 0.2392, 0.25, 0.054], ["Sc", "2e", 0.224, 0.25, 0.5493], ["Si", "2e", 0.7763, 0.25, 0.6615], ["Se", "2e", 0.5424, 0.25, 0.4187], ["Se", "2e", 0.5792, 0.25, 0.8238], ["Se", "4f", 0.0177, 0.504, 0.698]], "relaxed_in": "r²SCAN+rVV10", "starting_structure": "a calculated one from the Alexandria database"}, "ground_state": {"method": "r²SCAN+rVV10", "program": "dft", "energy_above_hull_meV_per_atom": 30, "magnetic_order": "none"}, "notes_on_the_results": {"notes": ["Every transition is moved up by 0.61 eV, which makes the least direct gap 2.39 eV, as in HSE06. The band gap in HSE06 is 2.32 eV, and without phonons nothing is absorbed between the two.", "The transition across r²SCAN+rVV10's least direct gap, at the zone-boundary point k = (0.5, 0, −0.5), is forbidden or nearly so: its Kane energy 2|p|²/m is under 0.01 eV. The first transition at that point whose mean Kane energy is 1 eV or more lies 1.43 eV higher.", "Some polarisation reaches 1 per μm at 2.56 eV, and at 3.27 eV all of them do, a spread of 0.71 eV. The first polarisation lies along b and the last perpendicular to the ab plane, 90° apart.", "Up to 9 eV, the mean ε₂, smoothed by 0.1 eV, has peaks of 5.5 at 4.1 eV, 6.2 at 5.3 eV, 6.8 at 6.0 eV and 6.8 at 7.4 eV.", "The mean index rises by 0.1974 from 656 to 486 nm, for an Abbe number of 7.9, which doesn't count, since the crystal absorbs at or near those wavelengths.", "Sunlight (AM1.5G) offers 8.7 mA/cm² above the band gap of 2.32 eV, of which a film 500 nm thick on a mirror, with no reflection at its front, absorbs 5.2 by direct transitions. With only the radiative loss of a perfect absorber with that gap, a film's efficiency would be 9.6%."]}, "run_times": {"this_property": ["HSE06 single point with band energies (14 atoms, 24 k-points, bands at 4 k-points): 32 s on 16 vCPUs (Intel Xeon).", "r²SCAN+rVV10 single point with independent-particle optics (14 atoms, 54 k-points, 167 bands, k·p interpolation between the k-points): 2.5 min on 4 vCPUs (Intel Xeon).", "r²SCAN+rVV10 single point with independent-particle optics (14 atoms, 54 k-points, 1 k-point for the optics, 36 empty bands): 61 s on 4 vCPUs (Intel Xeon).", "Together these used 22 vCPU-minutes."]}}